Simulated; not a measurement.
{"formula": "BaCoNbO5", "space_group": "C2/c", "property": "refractive index and optical absorption", "method": {"name": "r²SCAN+U by independent particles, moved to HSE06's gap, without excitons, local fields, phonons or spin–orbit coupling", "program": "dft", "known_error": "We have no test on magnets, and in our tests on 54 other crystals with direct gaps over 1.2 eV, it missed the refractive index measured below the gap by 3% on average."}, "notes": ["In a magnet one shift for all transitions is crude, and those within an ion's own shell, which colour many such crystals, are missing.", "The onsets share the error of HSE06's gap. In our tests on 44 magnetic insulators of 3d metals, HSE06 missed the measured gap, mostly an edge of absorption, by 0.7 eV on average, and was usually too wide.", "The remaining notes are on the crystal's structure and ground state.", "In our tests on oxides, the gap in r²SCAN with a U missed measured ones by 0.5 eV on average, and was about as often too wide as too narrow.", "r²SCAN+U can choose the wrong magnetic order, or give one to a crystal that really has none."], "values": {"refractive_index_at_long_wavelengths": 2.18, "electronic_permittivity": 4.73, "refractive_index_at_589_nm": 2.3, "refractive_index_at_589_nm_by_polarisation": {"at 28° from c": 2.2, "along b": 2.33, "at 49° from a": 2.36}, "birefringence_at_long_wavelengths": 0.112, "birefringence_at_589_nm": 0.165, "abbe_number": 10, "onset_of_direct_absorption_at_1_per_μm_eV": 2.77, "onset_above_band_gap_eV": 0.11, "onset_of_direct_absorption_at_10_per_μm_eV": 3.35, "direct_absorption_at_589_nm_per_μm": 0, "efficiency_of_an_ideal_solar_cell_0.5_μm_thick_by_direct_absorption_percent": 6.5}, "structure": {"cell": {"a": 6.88, "b": 9.598, "c": 7.525, "beta": 111.66}, "sites": [["Ba", "4e", 0, 0.3306, 0.25], ["Co", "4e", 0, 0.6842, 0.25], ["Nb", "4a", 0, 0, 0], ["O", "4e", 0, 0.0559, 0.25], ["O", "8f", 0.0824, 0.1935, 0.5966], ["O", "8f", 0.1987, 0.4377, 0.9127]], "relaxed_in": "r²SCAN+U (U = 2.3 eV on Co)", "starting_structure": "a calculated one from the Alexandria database"}, "ground_state": {"method": "r²SCAN+U", "program": "dft", "energy_above_hull_meV_per_atom": 96, "magnetic_order": "antiferromagnetic"}, "notes_on_the_results": {"notes": ["Every transition is moved up by 1.30 eV, which makes the least direct gap 2.77 eV, as in HSE06. The band gap in HSE06 is 2.66 eV, and without phonons nothing is absorbed between the two.", "The transition across r²SCAN+U's least direct gap is weak: its Kane energy 2|p|²/m is 0.05 eV, as a mean over polarisations. The first transition at that point whose mean Kane energy is 1 eV or more lies 2.92 eV higher.", "Some polarisation reaches 1 per μm at 2.77 eV, and at 3.23 eV all of them do, a spread of 0.46 eV. The first polarisation lies at 41° from a and the last at 23° from c, 86° apart. In between, the strongest absorption falls back to 0.76 per μm, at 3.17 eV.", "Up to 10 eV, the mean ε₂, smoothed by 0.1 eV, has peaks of 0.53 at 2.9 eV and 5.3 at 6.2 eV.", "Sunlight (AM1.5G) offers 4.4 mA/cm² above the band gap of 2.66 eV, of which a film 500 nm thick on a mirror, with no reflection at its front, absorbs 3.0 by direct transitions. With only the radiative loss of a perfect absorber with that gap, a film's efficiency would be 6.5%."]}, "run_times": {"this_property": ["HSE06 single point with band energies (32 atoms, 20 k-points, bands at 9 k-points, spin-polarised): 3.4 min on 16 vCPUs (AMD EPYC).", "r²SCAN+U single point with independent-particle optics, 2 runs (32 atoms, 90 k-points, spin-polarised): 73 s (1 k-point for the optics, 102 empty bands) and 62 min (158 empty bands, k·p interpolation between the k-points) on 16 vCPUs (AMD EPYC).", "Together these used 18 vCPU-hours."]}}